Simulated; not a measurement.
{"formula": "PdSBr2", "space_group": "P-1", "property": "electric field gradients and quadrupole couplings", "method": {"name": "r²SCAN+rVV10", "program": "dft", "known_error": "In our tests on 74 crystals, 83 quadrupole couplings of various elements lay typically 10% from the measured ones, and within 25% four times in five, though small ones can be far off."}, "notes": ["The gradients are for atoms at rest. Vzz is the tensor's principal value of largest size. A coupling is the size of eQVzz/h, for the isotope's tabulated quadrupole moment Q (Stone, IAEA, INDC(NDS)-0833, 2021). A site's number counts its element's sites in the structure's order.", "The remaining notes are on the crystal's structure and ground state.", "In our tests on compounds of Rh, Ir, Pd, Pt or Au with oxygen or a halogen, the gap in r²SCAN+rVV10 was typically 30 to 50% narrower than HSE06's, which may itself be too wide."], "structure": {"cell": {"a": 4.075, "b": 6.647, "c": 8.346, "alpha": 104.78, "beta": 107.33, "gamma": 101.68}, "sites": [["Pd", "2i", 0.2489, 0.2396, 0.5006], ["S", "2i", 0.2973, 0.0152, 0.6666], ["Br", "2i", 0.2544, 0.1968, 0.9208], ["Br", "2i", 0.1793, 0.4593, 0.2941]], "relaxed_in": "r²SCAN+rVV10", "starting_structure": "a calculated one, made by putting other elements into a structure from the Materials Project or the Crystallography Open Database and relaxing it with the learned potential PET-OMat"}, "values": {"sites": {"Pd": {"Vzz_1e21_V_per_m2": null}, "S": {"Vzz_1e21_V_per_m2": 20.7, "asymmetry": 0.18, "isotope": "33S", "quadrupole_coupling_size_MHz": 34.7, "highest_NQR_line_MHz": 17.4}, "Br1": {"Vzz_1e21_V_per_m2": 82.6, "asymmetry": 0.02, "Vzz_axis": "towards a neighbouring S", "isotope": "79Br", "quadrupole_coupling_size_MHz": 616, "highest_NQR_line_MHz": 308}, "Br2": {"Vzz_1e21_V_per_m2": -24.7, "asymmetry": 0.26, "Vzz_axis": "at 84° to its shortest bond (to Pd)", "isotope": "79Br", "quadrupole_coupling_size_MHz": 184, "highest_NQR_line_MHz": 93.0}}}, "ground_state": {"method": "r²SCAN+rVV10", "program": "dft", "energy_above_hull_meV_per_atom": 28, "magnetic_order": "none"}, "notes_on_the_results": {"notes": ["In 10²¹ V/m², Vzz comes out as −8.52 (asymmetry 0.30) at Pd. That isn't given as a value, since it's what is left of large parts that cancel, on which our codes have disagreed.", "By Löwdin's projections, Br1's p orbital along the axis of Vzz holds 1.18 electrons, and the two across it 1.94 each on average; Br2's p orbital along the axis of Vzz holds 1.92 electrons, and the two across it 1.71 each on average. These counts move charge from anions to cations, so they compare only between sites with like neighbours, and to about 0.03 electron. In our tests such counts followed large changes of a gradient, but not always those of about 10%."]}, "run_times": {"this_property": ["r²SCAN+rVV10 single point with electric field gradients (8 atoms, 216 k-points): 11 s on 16 vCPUs (Intel Xeon).", "r²SCAN+rVV10 single point (8 atoms, 216 k-points): 18 s on 16 vCPUs (Intel Xeon).", "Together these used 7.7 vCPU-minutes."]}}